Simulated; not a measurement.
{"series": "Ions by the loss of CO from MoBrₙ(CO)4, in the gas", "what_changes": "the number of Br ligands, n", "about": "These values are gathered from the members' own records, and the series may have further members that aren't given here. A pair of members is compared in the methods that have both. The methods disagree on it if two put it in opposite orders, each by more than any stated margin, and it's otherwise too close to tell if one is within that margin. Signs are counted likewise. A percentage is null where the mean size is within the margin. Agreement between methods doesn't show that they're right.", "quantities": [{"quantity": "the threshold at 0 K of dissociative ionisation, in eV", "methods_and_checks": ["A threshold is the least energy that an electron has to bring for the parts at rest, with no barrier or resonance calculated, and a negative one means that the step gives out energy. Single points in PySCF, in a triple-zeta basis with diffuse functions (quadruple zeta for CCSD(T)), on ωB97X-D3(BJ) structures, with a shared spin–orbit shift and, unless the value is vertical, zero-point energy. A member may never have been made. Each ion has the lowest form that any start reached. Other isomers weren't searched for, and may lie lower. The check that follows covers only the members that are marked as within it. On 16 measured thresholds of dissociative ionisation (of halomethanes, three hydrides and three carbonyls), ωB97M-V is off by a mean of 0.25 eV (2.1%), which passes the limit of 3% that was set beforehand, as do its trends."], "members": [{"member": "e⁻ + MoBr(CO)4 → MoBr(CO)3⁺ + CO + 2 e⁻", "note": "ωB97M-V lies 0.43 eV outside the other functionals' range for this value, so the main value is unsure. In smaller compounds of transition metals where it did so, CCSD(T) usually lay towards the others.", "ωB97M-V": 9.1, "PBE0-D3(BJ)": 9.54, "r²SCAN-D4": 9.66, "B2GP-PLYP-D3(BJ)": 9.57}, {"member": "e⁻ + MoBr2(CO)4 → MoBr2(CO)3⁺ + CO + 2 e⁻", "ωB97M-V": 9.18, "PBE0-D3(BJ)": 9.42, "r²SCAN-D4": 9.44, "B2GP-PLYP-D3(BJ)": 9.19}], "agreement": {"margin": 0.05, "all methods": {"on_each_member's_sign": {"agree": 2, "disagree": 0}, "on_each_pair's_order": {"agree": 0, "disagree": 1}}, "PBE0-D3(BJ) against ωB97M-V": {"on_each_member's_sign": {"agree": 2, "disagree": 0}, "on_each_pair's_order": {"agree": 0, "disagree": 1}, "mean_difference": 0.34, "mean_absolute_difference_as_percent_of_the_mean_size": 3.7, "mean_absolute_difference_in_changes_between_members_as_percent_of_their_mean_size": 250.0}, "r²SCAN-D4 against ωB97M-V": {"on_each_member's_sign": {"agree": 2, "disagree": 0}, "on_each_pair's_order": {"agree": 0, "disagree": 1}, "mean_difference": 0.41, "mean_absolute_difference_as_percent_of_the_mean_size": 4.5, "mean_absolute_difference_in_changes_between_members_as_percent_of_their_mean_size": 375.0}, "B2GP-PLYP-D3(BJ) against ωB97M-V": {"on_each_member's_sign": {"agree": 2, "disagree": 0}, "on_each_pair's_order": {"agree": 0, "disagree": 1}, "mean_difference": 0.24, "mean_absolute_difference_as_percent_of_the_mean_size": 2.6, "mean_absolute_difference_in_changes_between_members_as_percent_of_their_mean_size": 575.0}}}, {"quantity": "the threshold at 0 K of dissociative attachment, with the electron on what remains, in eV", "methods_and_checks": ["A threshold is the least energy that an electron has to bring for the parts at rest, with no barrier or resonance calculated, and a negative one means that the step gives out energy. Single points in PySCF, in a triple-zeta basis with diffuse functions (quadruple zeta for CCSD(T)), on ωB97X-D3(BJ) structures, with a shared spin–orbit shift and, unless the value is vertical, zero-point energy. A member may never have been made. Each ion has the lowest form that any start reached. Other isomers weren't searched for, and may lie lower. Thresholds of attachment aren't checked against measurements."], "members": [{"member": "e⁻ + MoBr(CO)4 → MoBr(CO)3⁻ + CO", "ωB97M-V": -2.27, "PBE0-D3(BJ)": -2.3, "r²SCAN-D4": -2.33, "B2GP-PLYP-D3(BJ)": -2.59}, {"member": "e⁻ + MoBr2(CO)4 → MoBr2(CO)3⁻ + CO", "ωB97M-V": -2.05, "PBE0-D3(BJ)": -2.16, "r²SCAN-D4": -2.28, "B2GP-PLYP-D3(BJ)": -2.36}], "agreement": {"margin": 0.05, "all methods": {"on_each_member's_sign": {"agree": 2, "disagree": 0}, "on_each_pair's_order": {"agree": 0, "disagree": 0, "too_close_to_tell": 1}}, "PBE0-D3(BJ) against ωB97M-V": {"on_each_member's_sign": {"agree": 2, "disagree": 0}, "on_each_pair's_order": {"agree": 1, "disagree": 0}, "mean_difference": -0.07, "mean_absolute_difference_as_percent_of_the_mean_size": 3.2, "mean_absolute_difference_in_changes_between_members_as_percent_of_their_mean_size": 36.4}, "r²SCAN-D4 against ωB97M-V": {"on_each_member's_sign": {"agree": 2, "disagree": 0}, "on_each_pair's_order": {"agree": 0, "disagree": 0, "too_close_to_tell": 1}, "mean_difference": -0.145, "mean_absolute_difference_as_percent_of_the_mean_size": 6.7, "mean_absolute_difference_in_changes_between_members_as_percent_of_their_mean_size": 77.3}, "B2GP-PLYP-D3(BJ) against ωB97M-V": {"on_each_member's_sign": {"agree": 2, "disagree": 0}, "on_each_pair's_order": {"agree": 1, "disagree": 0}, "mean_difference": -0.315, "mean_absolute_difference_as_percent_of_the_mean_size": 14.6, "mean_absolute_difference_in_changes_between_members_as_percent_of_their_mean_size": 4.5}}}]}